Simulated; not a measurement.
{"material": "Sr(111) on Nb-ended Nb₂AlC(0001) (211 MAX structure)", "family": "metal films on conducting carbides and nitrides", "design": {"metal": "Sr(111)", "substrate": "Nb2AlC(0001):Nb"}, "interface": "Sr(111) on Nb-ended Nb₂AlC(0001) (211 MAX structure)", "metal_structure": "fcc", "model": "A clean film on a clean face, at 0 K. It is strained to a common cell with at least six of its atoms to a layer, and never to a smaller one or a multiple of that, even where the two lattices match, so it usually meets the face at many different sites. The work of adhesion is the work to part them, or twice the metal's surface energy if that is less. The contact angle follows from it by the Young–Dupré equation.", "method": "r²SCAN+rVV10 with PAW at 450 eV, in the DFT code. The learned potential PET-MAD searched for the face's reconstruction and the film's placing, and DFT relaxed the lowest that it found, with the ceramic's lower half held and the film's outer layers rigid. There is no dipole correction. Each material's crystal and surface energy, and an insulator's band edges, were calculated once beforehand, and aren't among this design's timed runs.", "check_against_measurements": {"summary": "The work of adhesion was compared with published wetting, mostly read at second hand (Samsonov 1980, Xiao 1996, Nicholas 1998, Frage 2002, and others). Nearly all is of liquid drops, whose works were divided by 0.78, the median ratio of the liquids' measured tensions to the calculated surface energies. Only six pairs on these crystals were scored, too few for a verdict. Changes between Ag, Cu, Co and Ni on TiN were 0.89 J/m² off, against 1.68 for predicting none. The one change of substrate was 2.7 J/m² off, against a single doubtful angle for Co on ZrN, so the least change is supported only for a change of metal. On TiN and TiC, Ag, Cu, Co and Sn came out 0.5 to 1.2 J/m² too high. Pairs that reacted in the laboratory or were disputed were left out, though some are allowed here, such as Co on TiC. The angle was not scored, and the height is unchecked. Those six are all on the rock salt structure. Two that were found later, Cu on Mo₂C and Ag on Ti₂SnC, were missed by 0.1 and 0.2 J/m². The second was calculated to wet fully, so its value is just twice silver's surface energy. The other structures are unchecked, as are films of Sb, Bi and compounds.", "properties": {"work of adhesion": {"bar": "missed, with an error in a change of 1.30 J/m² where at most 0.45 was allowed, on 4 independent changes where 8 were needed", "least_change_taken_as_resolved": "1.5 J/m²"}}}, "warnings": ["This face's ending names its highest atoms, or an ionic crystal's highest cation, which needn't make up its whole outer plane."], "work_of_adhesion_J_per_m2": 0.86, "work_to_part_J_per_m2": 2.09, "work_to_part_before_sides_relax_J_per_m2": 2.12, "work_to_part_by_PET_MAD_J_per_m2": 1.83, "given_back_as_sides_relax_J_per_m2": {"film": 0.01, "ceramic": 0.02}, "contact_angle_degrees": 0, "metal_surface_energy_J_per_m2": 0.43, "ceramic_surface_energy_mean_of_both_faces_J_per_m2": 2.66, "first_layer_above_highest_ceramic_atom_angstrom": 3.0, "first_layer_to_nearest_ceramic_atom": {"Sr–Nb": {"least_angstrom": 3.16, "mean_angstrom": 3.31, "film_atoms": 7, "film_atoms_near_the_least": 7, "near_means_within_angstrom": 0.35}, "Sr–C": {"least_angstrom": 4.24, "mean_angstrom": 4.39, "film_atoms": 7, "film_atoms_near_the_least": 7, "near_means_within_angstrom": 0.35}, "Sr–Al": {"least_angstrom": 7.79, "mean_angstrom": 7.86, "film_atoms": 7, "film_atoms_near_the_least": 7, "near_means_within_angstrom": 0.35}}, "in_the_top_angstrom_of_a_cell_of_the_bare_face": "1 Nb", "area_angstrom2": 108.1, "film_principal_strains": [-0.0154, -0.0154], "angle_as_laid_between_film_shortest_in_plane_bond_and_face_shortest_repeat_degrees": 5.2, "k_mesh": [3, 3, 1], "crystals": ["Nb₂AlC is indexed in P63/mmc, with a = 3.099 Å, c = 13.924 Å, as DFT relaxed it. It started from the Materials Project's entry mp-996162, which PET-MAD relaxed first."], "structure_relaxed_by_PET_MAD": {"cell_angstrom": [[-10.846, 2.684, 0.0], [-7.747, -8.051, 0.0], [0.0, 0.0, 36.345]], "elements": ["Nb", "Nb", "Nb", "Nb", "Nb", "Nb", "Nb", "Nb", "Nb", "Nb", "Nb", "Nb", "Nb", "C", "C", "C", "C", "C", "C", "C", "C", "C", "C", "C", "C", "C", "Nb", "Nb", "Nb", "Nb", "Nb", "Nb", "Nb", "Nb", "Nb", "Nb", "Nb", "Nb", "Nb", "Al", "Al", "Al", "Al", "Al", "Al", "Al", "Al", "Al", "Al", "Al", "Al", "Al", "Nb", "Nb", "Nb", "Nb", "Nb", "Nb", "Nb", "Nb", "Nb", "Nb", "Nb", "Nb", "Nb", "C", "C", "C", "C", "C", "C", "C", "C", "C", "C", "C", "C", "C", "Nb", "Nb", "Nb", "Nb", "Nb", "Nb", "Nb", "Nb", "Nb", "Nb", "Nb", "Nb", "Nb", "Al", "Al", "Al", "Al", "Al", "Al", "Al", "Al", "Al", "Al", "Al", "Al", "Al", "Sr", "Sr", "Sr", "Sr", "Sr", "Sr", "Sr", "Sr", "Sr", "Sr", "Sr", "Sr", "Sr", "Sr", "Sr", "Sr", "Sr", "Sr", "Sr", "Sr", "Sr", "Sr", "Sr", "Sr", "Sr", "Sr", "Sr", "Sr"], "positions_angstrom": [[-7.779, 0.895, 17.146], [-13.974, -4.511, 17.19], [-12.388, -1.786, 17.223], [-4.661, 0.886, 17.215], [-10.842, -4.482, 17.234], [-9.302, -1.762, 17.193], [-9.257, -7.157, 17.189], [-7.726, -4.497, 17.207], [-6.214, -1.791, 17.211], [-17.038, -4.505, 17.128], [-4.638, -4.51, 17.206], [-3.08, -1.78, 17.208], [-10.833, 0.917, 17.152], [-15.484, -5.376, 15.938], [-13.932, -2.693, 16.002], [-12.402, -0.011, 15.988], [-12.386, -5.375, 16.007], [-10.845, -2.696, 16.01], [-9.305, -0.015, 15.946], [-9.296, -5.362, 16.001], [-7.747, -2.693, 16.002], [-6.187, -0.014, 15.986], [-6.19, -5.365, 15.974], [-4.645, -2.69, 16.012], [-3.1, -0.001, 16.002], [-10.851, 2.688, 15.935], [-13.926, -6.274, 14.702], [-12.392, -3.585, 14.733], [-10.859, -0.91, 14.706], [-10.842, -6.268, 14.729], [-9.294, -3.578, 14.73], [-7.736, -0.907, 14.702], [-7.749, -6.248, 14.693], [-6.189, -3.573, 14.719], [-4.642, -0.906, 14.719], [-15.484, -3.571, 14.695], [-13.95, -0.899, 14.722], [-1.561, -0.901, 14.701], [-9.295, 1.781, 14.668], [-7.735, 0.886, 12.448], [-13.931, -4.471, 12.454], [-12.403, -1.799, 12.458], [-4.638, 0.89, 12.456], [-10.847, -4.473, 12.462], [-9.301, -1.8, 12.456], [-9.309, -7.152, 12.453], [-7.752, -4.458, 12.455], [-6.191, -1.793, 12.455], [-17.045, -4.462, 12.445], [-4.647, -4.462, 12.454], [-3.108, -1.796, 12.455], [-10.859, 0.883, 12.448], [-13.945, -6.262, 10.206], [-12.396, -3.578, 10.206], [-10.846, -0.895, 10.206], [-10.846, -6.262, 10.206], [-9.297, -3.578, 10.206], [-7.747, -0.895, 10.206], [-7.747, -6.262, 10.206], [-6.198, -3.578, 10.206], [-4.648, -0.895, 10.206], [-15.495, -3.578, 10.206], [-13.945, -0.895, 10.206], [-1.55, -0.895, 10.206], [-9.297, 1.789, 10.206], [-15.494, -5.367, 8.96], [-13.944, -2.683, 8.96], [-12.395, 0.0, 8.96], [-12.395, -5.367, 8.96], [-10.845, -2.683, 8.96], [-9.296, 0.0, 8.96], [-9.296, -5.367, 8.96], [-7.746, -2.683, 8.96], [-6.197, 0.0, 8.96], [-6.197, -5.367, 8.96], [-4.647, -2.683, 8.96], [-3.098, 0.0, 8.96], [-18.593, -5.367, 8.96], [-7.745, 0.896, 7.708], [-13.943, -4.472, 7.708], [-12.393, -1.788, 7.708], [-4.646, 0.896, 7.708], [-10.844, -4.472, 7.708], [-9.294, -1.788, 7.708], [-9.294, -7.156, 7.708], [-7.745, -4.472, 7.708], [-6.195, -1.788, 7.708], [-17.042, -4.472, 7.708], [-4.646, -4.472, 7.708], [-3.096, -1.788, 7.708], [-10.844, 0.896, 7.708], [-13.945, -6.262, 5.5], [-12.396, -3.578, 5.5], [-10.846, -0.894, 5.5], [-10.846, -6.262, 5.5], [-9.297, -3.578, 5.5], [-7.747, -0.894, 5.5], [-7.747, -6.262, 5.5], [-6.198, -3.578, 5.5], [-4.648, -0.894, 5.5], [-15.495, -3.578, 5.5], [-13.945, -0.894, 5.5], [-1.549, -0.894, 5.5], [-9.297, 1.789, 5.5], [-8.831, -3.268, 20.138], [-4.584, -2.815, 20.173], [-11.203, 0.206, 20.142], [-6.984, 0.61, 20.13], [-10.536, -7.059, 20.16], [-17.179, -3.981, 20.102], [-12.974, -3.595, 20.15], [-10.991, -2.202, 23.814], [-6.781, -1.819, 23.819], [-2.57, -1.443, 23.824], [-9.214, 1.625, 23.812], [-12.755, -6.046, 23.81], [-8.543, -5.657, 23.816], [-15.197, -2.599, 23.817], [-13.2, -1.214, 27.343], [-8.995, -0.831, 27.343], [-4.789, -0.447, 27.343], [-0.583, -0.064, 27.343], [-14.971, -5.048, 27.343], [-10.766, -4.665, 27.343], [-6.56, -4.281, 27.343], [-8.773, -3.259, 30.845], [-4.568, -2.876, 30.845], [-11.208, 0.192, 30.845], [-7.003, 0.575, 30.845], [-10.544, -7.093, 30.845], [-17.185, -4.026, 30.845], [-12.979, -3.642, 30.845]]}, "structure_relaxed_by_DFT": {"cell_angstrom": [[-10.846, 2.684, 0.0], [-7.747, -8.051, 0.0], [0.0, 0.0, 36.345]], "elements": ["Nb", "Nb", "Nb", "Nb", "Nb", "Nb", "Nb", "Nb", "Nb", "Nb", "Nb", "Nb", "Nb", "C", "C", "C", "C", "C", "C", "C", "C", "C", "C", "C", "C", "C", "Nb", "Nb", "Nb", "Nb", "Nb", "Nb", "Nb", "Nb", "Nb", "Nb", "Nb", "Nb", "Nb", "Al", "Al", "Al", "Al", "Al", "Al", "Al", "Al", "Al", "Al", "Al", "Al", "Al", "Nb", "Nb", "Nb", "Nb", "Nb", "Nb", "Nb", "Nb", "Nb", "Nb", "Nb", "Nb", "Nb", "C", "C", "C", "C", "C", "C", "C", "C", "C", "C", "C", "C", "C", "Nb", "Nb", "Nb", "Nb", "Nb", "Nb", "Nb", "Nb", "Nb", "Nb", "Nb", "Nb", "Nb", "Al", "Al", "Al", "Al", "Al", "Al", "Al", "Al", "Al", "Al", "Al", "Al", "Al", "Sr", "Sr", "Sr", "Sr", "Sr", "Sr", "Sr", "Sr", "Sr", "Sr", "Sr", "Sr", "Sr", "Sr", "Sr", "Sr", "Sr", "Sr", "Sr", "Sr", "Sr", "Sr", "Sr", "Sr", "Sr", "Sr", "Sr", "Sr"], "positions_angstrom": [[-7.772, 0.897, 17.098], [-13.963, -4.499, 17.142], [-12.404, -1.779, 17.176], [-4.656, 0.885, 17.167], [-10.843, -4.477, 17.202], [-9.307, -1.764, 17.16], [-9.266, -7.155, 17.138], [-7.727, -4.48, 17.162], [-6.207, -1.785, 17.165], [-17.033, -4.488, 17.084], [-4.646, -4.492, 17.154], [-3.089, -1.78, 17.162], [-10.84, 0.92, 17.098], [-15.489, -5.373, 15.898], [-13.94, -2.692, 15.952], [-12.399, 0.001, 15.939], [-12.389, -5.37, 15.967], [-10.85, -2.687, 15.977], [-9.305, -0.003, 15.91], [-9.295, -5.359, 15.964], [-7.753, -2.682, 15.958], [-6.199, -0.004, 15.937], [-6.192, -5.366, 15.925], [-4.647, -2.684, 15.957], [-3.095, 0.005, 15.951], [-10.846, 2.691, 15.897], [-13.926, -6.269, 14.678], [-12.389, -3.58, 14.706], [-10.858, -0.909, 14.686], [-10.846, -6.258, 14.702], [-9.3, -3.576, 14.708], [-7.742, -0.908, 14.677], [-7.753, -6.244, 14.673], [-6.195, -3.568, 14.689], [-4.645, -0.9, 14.69], [-15.483, -3.567, 14.669], [-13.95, -0.895, 14.692], [-1.566, -0.895, 14.672], [-9.297, 1.785, 14.648], [-7.734, 0.888, 12.432], [-13.933, -4.472, 12.438], [-12.403, -1.798, 12.441], [-4.635, 0.891, 12.439], [-10.845, -4.472, 12.446], [-9.3, -1.796, 12.44], [-9.304, -7.152, 12.437], [-7.752, -4.458, 12.439], [-6.192, -1.789, 12.436], [-17.045, -4.462, 12.431], [-4.65, -4.464, 12.436], [-3.106, -1.796, 12.436], [-10.856, 0.883, 12.432], [-13.945, -6.262, 10.206], [-12.396, -3.578, 10.206], [-10.846, -0.895, 10.206], [-10.846, -6.262, 10.206], [-9.297, -3.578, 10.206], [-7.747, -0.895, 10.206], [-7.747, -6.262, 10.206], [-6.198, -3.578, 10.206], [-4.648, -0.895, 10.206], [-15.495, -3.578, 10.206], [-13.945, -0.895, 10.206], [-1.55, -0.895, 10.206], [-9.297, 1.789, 10.206], [-15.494, -5.367, 8.96], [-13.944, -2.683, 8.96], [-12.395, 0.0, 8.96], [-12.395, -5.367, 8.96], [-10.845, -2.683, 8.96], [-9.296, 0.0, 8.96], [-9.296, -5.367, 8.96], [-7.746, -2.683, 8.96], [-6.197, 0.0, 8.96], [-6.197, -5.367, 8.96], [-4.647, -2.683, 8.96], [-3.098, 0.0, 8.96], [-18.593, -5.367, 8.96], [-7.745, 0.896, 7.708], [-13.943, -4.472, 7.708], [-12.393, -1.788, 7.708], [-4.646, 0.896, 7.708], [-10.844, -4.472, 7.708], [-9.294, -1.788, 7.708], [-9.294, -7.156, 7.708], [-7.745, -4.472, 7.708], [-6.195, -1.788, 7.708], [-17.042, -4.472, 7.708], [-4.646, -4.472, 7.708], [-3.096, -1.788, 7.708], [-10.844, 0.896, 7.708], [-13.945, -6.262, 5.5], [-12.396, -3.578, 5.5], [-10.846, -0.894, 5.5], [-10.846, -6.262, 5.5], [-9.297, -3.578, 5.5], [-7.747, -0.894, 5.5], [-7.747, -6.262, 5.5], [-6.198, -3.578, 5.5], [-4.648, -0.894, 5.5], [-15.495, -3.578, 5.5], [-13.945, -0.894, 5.5], [-1.549, -0.894, 5.5], [-9.297, 1.789, 5.5], [-8.789, -3.229, 20.209], [-4.591, -2.838, 20.197], [-11.208, 0.193, 20.202], [-6.992, 0.636, 20.196], [-10.575, -7.067, 20.206], [-17.234, -3.983, 20.199], [-12.995, -3.585, 20.21], [-10.996, -2.212, 23.848], [-6.788, -1.823, 23.836], [-2.581, -1.453, 23.837], [-9.225, 1.622, 23.85], [-12.766, -6.048, 23.845], [-8.559, -5.667, 23.848], [-15.21, -2.599, 23.84], [-13.204, -1.201, 27.384], [-8.998, -0.818, 27.384], [-4.793, -0.434, 27.384], [-0.587, -0.051, 27.384], [-14.975, -5.035, 27.384], [-10.769, -4.652, 27.384], [-6.564, -4.268, 27.384], [-8.777, -3.246, 30.886], [-4.571, -2.863, 30.886], [-11.212, 0.205, 30.886], [-7.006, 0.588, 30.886], [-10.548, -7.08, 30.886], [-17.188, -4.013, 30.886], [-12.983, -3.629, 30.886]]}, "work_of_adhesion_is_capped": "The calculated work to part is larger than the metal's own work of cohesion, so the work of adhesion is the latter. The work to part is the interface's, and a margin of under about 0.1 J/m² doesn't settle which would break first.", "run_times": ["search of a film's placings with PET-MAD (132 atoms): 119 s on 16 vCPUs (AMD EPYC).", "r²SCAN+rVV10 relaxation of a slab, 5 runs (28 to 132 atoms): 22 to 417 s each on 16 vCPUs (AMD EPYC)."]}